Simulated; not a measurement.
{"formula": "Ba2Ag8S7", "space_group": "Pmn2_1", "property": "effective masses", "method": {"name": "r²SCAN without spin–orbit coupling or phonons, as the bare bands' conductivity masses, averaged over each edge's carriers at 300 K", "program": "The DFT code and BoltzTraP2 26.3.1", "known_error": "In our tests against HSE06 with spin–orbit coupling, r²SCAN's mean masses were 8% off for the electrons of 12 semiconductors and 13% off for the holes of nine, which were mostly too light."}, "notes": ["A carrier's mass is the harmonic mean over directions.", "The distance to the next band is the least at one k-point, among the states within 0.1 eV of the edge.", "Coordinates of k are in the reciprocal axes of the conventional cell.", "The remaining notes are on the crystal's structure and ground state.", "r²SCAN puts Cu's and Ag's filled d levels too high, so such a compound's gap is typically 0.6 to 1.1 eV too narrow, and can close."], "caution": "Some of these results are doubtful; see the notes after them.", "values": {"electron_mass_mₑ": 0.49, "electron_masses_by_direction_mₑ": {"along a": 0.43, "along c": 0.53, "along b": 0.53}, "electron_density_of_states_mass_mₑ": 0.77, "effective_density_of_conduction_states_at_300_K_per_cm3": 1.7e+19, "conduction_bottom_at": "near k = (0.05, 0.5, 0.42)", "distance_to_the_next_conduction_band_eV": 0.05, "hole_mass_mₑ": 1.0, "hole_masses_by_direction_mₑ": {"along c": 0.51, "along b": 1.2, "along a": 9.1}, "hole_density_of_states_mass_mₑ": 1.9, "effective_density_of_valence_states_at_300_K_per_cm3": 6.4e+19, "valence_top_at": "Γ", "distance_to_the_next_valence_band_eV": 0.0}, "structure": {"cell": {"a": 15.864, "b": 10.864, "c": 4.422}, "sites": [["Ag", "2a", 0, 0.08, 0], ["Ag", "2a", 0, 0.7053, 0.0966], ["Ag", "4b", 0.1065, 0.9837, 0.4936], ["Ag", "4b", 0.1454, 0.7017, 0.4845], ["Ag", "4b", 0.212, 0.8708, 0.9923], ["Ba", "4b", 0.1363, 0.3807, 0.9887], ["S", "2a", 0, 0.2996, 0.4828], ["S", "2a", 0, 0.4973, 0.4909], ["S", "2a", 0, 0.8066, 0.6046], ["S", "4b", 0.1539, 0.0814, 0.0031], ["S", "4b", 0.2209, 0.6464, 0.9913]], "relaxed_in": "r²SCAN", "starting_structure": "a calculated one from the Materials Project"}, "ground_state": {"method": "r²SCAN", "program": "dft", "energy_above_hull_meV_per_atom": 0, "magnetic_order": "none"}, "notes_on_the_results": {"notes": ["With spin–orbit coupling the valence top is at a point near k = (0.33, 0, 0), so the holes' masses may differ from these."]}, "run_times": {"this_property": ["r²SCAN single point with band energies, 6 runs (34 atoms, 16 k-points): from 85 s (bands at 22 k-points) to 5.2 min (bands at 320 k-points) on 16 vCPUs, summing to 24 min.", "r²SCAN single point with band energies (34 atoms, 16 k-points, bands at 2 k-points): 60 s on 4 vCPUs (Intel Xeon).", "BoltzTraP2, band interpolation and Boltzmann transport (34 atoms, 10 bands, 596 irreducible k-points): 6 s on 4 vCPUs (AMD EPYC).", "Together these used 6.4 vCPU-hours."]}}